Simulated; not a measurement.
{"formula": "SrNi3Si2", "space_group": "P6_3/mmc", "property": "orbital make-up of the electronic states", "method": {"name": "r²SCAN, with Löwdin's projections of the states", "program": "our DFT code", "known_error": "In our tests on 61 crystals, our DFT code and VASP agreed within 0.05 eV on a centre and 1 point on a share nine times in ten, but another choice of orbitals often changes a share by 10 to 60% of itself, and typically moves a centre by 0.1 eV, or by 0.3 for an early metal's d and 0.7 for a metal's p."}, "notes": ["Our DFT code projects the states on free atoms' orbitals, made orthogonal by Löwdin's method, and our own script averages over energy, so counts and shares are approximate.", "A shell's centre is the mean energy of the middle 80% of its filled states, over all its element's atoms, and its marks are the means around their 10% and 90% points. Its count includes its share of the bonds, so a formally empty shell has one too.", "Energies are from the Fermi level, and states are counted down to −12 eV, or −17 for Si 3p. A shell may have gaps between its marks, so its centre is a mean and needn't be a level. Weight in a distant band can pull a mark far out, and the centre too.", "Densities of states are of both spins, and are converged to about 5%, except beside narrow peaks and in dips. Those at the Fermi level are averaged over about 0.1 eV, so beside a steep edge they take in its tail.", "The rest of the states lies in shells that aren't named, such as most elements' outer s, or in no orbital, as between the atoms. Most metals' empty p shells aren't projected on, so their neighbours' counts and shares take in part of that weight.", "The empty d shell of Sr is projected on for the shares, and not for the counts.", "The d shell of Sr is wide enough to take in part of the neighbours' states, so its weight at the Fermi level can be too high."], "values": {"filled_shells": {"Ni 3d": {"electrons_per_atom": 8.9, "centre_eV": -2.17, "lower_mark_eV": -4.0, "upper_mark_eV": -1.0}, "Si 3p": {"electrons_per_atom": 3.3, "centre_eV": -3.5, "lower_mark_eV": -6.1, "upper_mark_eV": -0.8}}, "states_at_the_fermi_level_per_eV_per_atom": 0.46, "mean_states_per_eV_per_atom_in_ranges_from_the_fermi_level": {"−1.5 to 0 eV": 1.13, "−0.3 to 0 eV": 0.52, "0 to 0.3 eV": 0.39, "0 to 1.5 eV": 0.41}, "shares_at_the_fermi_level_percent": {"Ni 3d": 54, "Si 3p": 23, "Sr 4d": 13, "the rest": 10}, "states_at_the_fermi_level_per_eV_per_atom_of_its_element": {"Sr 4d": 0.36, "Ni 3d": 0.49, "Si 3p": 0.31}}, "structure": {"cell": {"a": 3.929, "c": 14.15}, "sites": [["Sr", "2b", 0, 0, 0.25], ["Ni", "2a", 0, 0, 0], ["Ni", "4f", "1/3", "2/3", 0.0776], ["Si", "4f", "1/3", "2/3", 0.5855]], "relaxed_in": "r²SCAN", "starting_structure": "a calculated one from the Open Quantum Materials Database"}, "ground_state": {"method": "r²SCAN", "program": "our DFT code", "energy_above_hull_meV_per_atom": 27, "magnetic_order": "none"}, "notes_on_the_results": {"notes": ["Within 1.5 eV of the Fermi level the density of states, per eV and atom and averaged over about 0.1 eV, is highest (2.59) at −1.25 eV. It stays above half of that from −2.23 to −1.02 eV, which reaches beyond those 1.5 eV. Within 1.5 eV of the Fermi level it is lowest (0.29) at the upper end of that range."]}, "run_times": {"this_property": ["Our DFT code, r²SCAN single point with density of states, 2 runs (12 atoms, 300 k-points, 1,805-point k-mesh for the density of states): 15 s each on 16 vCPUs (AMD EPYC).", "Of these, the runs added for the analysis of the shells (methods run: r²SCAN) used 4.0 vCPU-minutes.", "Of these, the runs added for the analysis of the Fermi level (methods run: r²SCAN) used 4.0 vCPU-minutes.", "A calculation may also rest on runs that weren't added for it."]}}